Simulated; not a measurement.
{"formula": "Hg6Si2O7", "space_group": "C2/m", "property": "quasiparticle band gap", "method": {"name": "G₀W₀ from r²SCAN, without phonons or spin–orbit coupling, but for the values that name the coupling", "program": "dft", "known_error": "In our tests on 25 oxides such as SnO₂, CaO and LaAlO₃, G₀W₀ from r²SCAN missed 12 measured band gaps by 0.4 eV on average, either way, and lay 0.3 above 13 edges of absorption."}, "notes": ["For the gap with spin–orbit coupling, each band edge is moved as the coupling moves it in r²SCAN.", "Excitons absorb light below this gap: by some tens of meV in a covalent semiconductor, by up to several tenths of an eV in an oxide, and by 1 to 4 eV where molecular ions or separate groups, such as NO₂⁻ or VO₄³⁻, hold them.", "The DFT code gives the quasiparticle levels, and our own scripts extrapolate them in plane waves and k-points and interpolate them onto a denser mesh of k-points.", "Coordinates of k are in the reciprocal axes of the conventional cell."], "caution": "Some of these results are doubtful; see the notes after them.", "values": {"band_gap_eV": 2.9, "gap_type": "indirect", "valence_top_at": "zone-boundary point k = (0.5, 0.5, 0)", "conduction_bottom_at": "near k = (0.56, 0, 0.17)", "least_direct_gap_eV": 3.19, "least_direct_gap_at": "near k = (0.6, 0, 0.08)", "numerical_error_eV": 0.08, "quasiparticle_weight_at_valence_top": 0.78, "quasiparticle_weight_at_conduction_bottom": 0.8, "gap_between_the_same_states_in_r²SCAN_eV": 1.83, "gap_between_the_same_states_with_bare_exchange_eV": 7.9, "band_gap_with_spin_orbit_eV": 2.92, "least_direct_gap_with_spin_orbit_eV": 3.21}, "structure": {"cell": {"a": 11.818, "b": 7.634, "c": 6.1, "beta": 111.57}, "sites": [["Hg", "4i", 0.3853, 0, 0.9528], ["Hg", "8j", 0.116, 0.26, 0.5831], ["Si", "4i", 0.1474, 0, 0.1031], ["O", "2a", 0, 0, 0], ["O", "4i", 0.1944, 0, 0.8805], ["O", "8j", 0.1937, 0.1766, 0.262]], "relaxed_in": "r²SCAN", "starting_structure": "a measured one from the Crystallography Open Database"}, "ground_state": {"method": "r²SCAN", "program": "dft", "energy_above_hull_meV_per_atom": 0, "band_gap_eV": 1.83, "band_gap_with_spin_orbit_eV": 1.84, "magnetic_order": "none"}, "notes_on_the_results": {"notes": ["Those differ slightly, which adds to the error of any difference between the runs, and can by itself fail a check.", "On 32 k-points, with the screening and the empty bands cut off at 100 eV, G₀W₀'s gap is an unconverged 2.82 eV. Extrapolating the mesh, from 12 and 32 points, changes that by 0.00 eV. Extrapolating the basis, by runs with harder PAW files and cutoffs of up to 260 eV on a coarser mesh, and by a remainder that is fitted to higher cutoffs in small cells, changes it by +0.09 eV. An edge lies between the mesh's points, where the correction is interpolated. The numerical error is about ±0.08 eV, mostly from the basis.", "Spin–orbit coupling changes r²SCAN's gap by under 0.02 eV."]}, "run_times": {"this_property": ["G₀W₀@r²SCAN quasiparticle energies with their ground state, 2 runs (15 atoms, 666 bands, 100 eV screening cutoff): 12 s (2 k-points) and 32 s (12 k-points) on 4 vCPUs (Intel Xeon).", "G₀W₀@r²SCAN quasiparticle energies with their ground state (15 atoms, 32 k-points, 666 bands, 100 eV screening cutoff): 27 s on 16 vCPUs (Intel Xeon).", "G₀W₀@r²SCAN quasiparticle energies with their ground state, 2 runs (15 atoms, 2 k-points): 2.0 min (710 bands, 105 eV screening cutoff) and 4.5 min (1,317 bands, 165 eV screening cutoff) on 4 vCPUs (Intel Xeon).", "G₀W₀@r²SCAN quasiparticle energies with their ground state (15 atoms, 2 k-points, 2,521 bands, 260 eV screening cutoff): 8.2 min on 16 vCPUs (Intel Xeon).", "r²SCAN single point with band energies, 2 runs (15 atoms, 36 k-points): 11 s (bands at 4 k-points) and 14 s (bands at 11 k-points) on 4 vCPUs (Intel Xeon).", "r²SCAN+SOC single point with band energies (15 atoms, 36 k-points, with a search for the band edges over many further k-points): 21 s on 16 vCPUs (Intel Xeon).", "Together these used 2.9 vCPU-hours."]}}